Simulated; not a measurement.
{"material": "bilayer NaTi₂O₄(OH)", "family": "bilayers of layered halides, oxides and other crystals", "design": {"layer": "NaTi2O4(OH)"}, "joint": "bilayer NaTi₂O₄(OH)", "method": "Two layers in vacuum, at 0 K, with their atoms and lattice relaxed in r²SCAN+rVV10 (PAW, 500 eV, and 700 eV for the lattice). They are also pressed up to 1.2 Å closer and relaxed again, and the lower minimum is kept. Stiffnesses are those between the layers' centres of mass, with each plane of atoms free to move as a whole, and that for shear is the mean of two directions. The parted layers keep the joint's lattice. Where a crystal has two unlike gaps that alternate, only one is calculated. What is given for one layer is the bottom one's, and the top one may differ. A gap under 0.05 eV is given as 0. None is given unless r²SCAN+rVV10's runs agree in each atom's moment and in the direct gap at the zone's centre, and HSE06 keeps the atoms' spins. Nothing outside screens the layers' dipole, so a thick crystal's joint may differ. No other stacking, magnetic order or charge-density wave is sought. The band gaps weren't checked against measurements.", "check_against_measurements": {"summary": "The gap was compared with those of 43 bulk crystals (Crystallography Open Database), 36 of them with halogens outermost. On the 40 that gave a value it was 0.02 Å too wide on average, and 0.11 Å off in a change between two of them, against 1.0 Å for predicting none. Only three had gaps under 2 Å, which came out about 0.16 Å too narrow, and without them the error is 0.09 Å against 0.46. All but one had at most 8 atoms in a layer's cell, as only half of the list does. The comparison leaves out hydroxides, which are unchecked, and five layers with pnictogens outermost that had been compared earlier, one of which was 1.1 Å wider than its bulk crystal. The stiffnesses were compared with 13 crystals' each, nearly all from a bulk crystal's elastic constants or vibrations, which needn't be a bilayer's. A change in the shear stiffness was off by a factor of 2.3, against 2.7 for predicting none, and one in the normal stiffness by a factor of 2.6, which is no better than predicting none. Without that same pnictogen the factors are 1.5 and 1.9. The work of separation is unchecked.", "properties": {"gap between the layers": {"bar": "met", "least_change_taken_as_resolved": "0.35 Å"}}, "failed": {"normal stiffness": "an error in a change of 0.96 in the logarithm, against a bar of 0.25 and 0.88 for predicting no change"}}, "caution": "Some of these results are doubtful; see the notes after them.", "start": "The layers began as they lie in a library's structure of the crystal, in space group 1, which a learned potential had relaxed, or had left as listed if it hardly moved it. Their gap began at 1.87 Å. Once relaxed, they were pressed 0.1 Å closer and relaxed again, which led to the same energy, within 0.002 J/m².", "spins": "The calculation has no spin polarisation, since parallel spins didn't lower the energy of one layer, as it began, by over 5 meV a cell.", "k_mesh": [18, 15], "values": {"normal_stiffness_GPa_per_nm": 104.0, "breathing_mode_per_cm": 42.6, "breathing_mode_share_of_rigid_motion": 0.91, "shear_stiffness_GPa_per_nm": 20.6, "shear_modes_per_cm": [13.2, 21.1], "gap_between_outermost_nuclei_angstrom": 1.459, "nearest_atoms": "H–O", "nearest_distance_angstrom": 2.41, "work_of_separation_J_per_m2": 0.481, "rigid_pull_angstrom_and_J_per_m2": [[-0.361, 0.2472], [-0.181, 0.0447], [-0.001, 0.0], [0.179, 0.0238], [0.359, 0.0746], [0.539, 0.1329], [0.719, 0.1899], [0.899, 0.242], [1.079, 0.2879]], "one_layer_as_it_lies_in_the_joint": {"method": "HSE06 plus r²SCAN+rVV10's spin–orbit shift; so small a gap may close between the mesh's points", "band_gap_eV": 0.27}, "bilayer": {"method": "HSE06 plus r²SCAN+rVV10's spin–orbit shift", "band_gap_eV": 0}}, "structure_before_relaxing": {"lattice_angstrom": [[3.0526, 0.0, 0.0], [-0.0057, 3.7056, 0.0], [0.0, 0.0, 34.56]], "symbols": ["Na", "O", "O", "Ti", "H", "Ti", "O", "O", "O", "Na", "O", "O", "Ti", "H", "Ti", "O", "O", "O"], "positions_angstrom": [[2.507, 3.242, 15.115], [0.934, 1.369, 15.447], [2.834, 3.268, 12.4], [1.312, 3.265, 11.358], [1.315, 1.458, 16.344], [2.818, 1.412, 9.104], [2.823, 3.265, 9.732], [1.309, 1.412, 10.726], [1.296, 1.414, 8.069], [0.017, 0.53, 25.261], [1.492, 2.363, 25.594], [0.345, 0.556, 22.547], [1.875, 0.553, 21.504], [1.872, 2.452, 26.491], [0.322, 2.406, 19.251], [0.333, 0.553, 19.878], [1.866, 2.406, 20.873], [1.853, 2.408, 18.216]], "layer": [0, 0, 0, 0, 0, 0, 0, 0, 0, 1, 1, 1, 1, 1, 1, 1, 1, 1]}, "structure": {"lattice_angstrom": [[3.0289, 0.0023, 0.0], [-0.0028, 3.6584, 0.0], [0.0, 0.0, 32.4]], "symbols": ["Na", "O", "O", "Ti", "H", "Ti", "O", "O", "O", "Na", "O", "O", "Ti", "H", "Ti", "O", "O", "O"], "positions_angstrom": [[2.371, 2.801, 14.399], [0.721, 0.97, 14.779], [2.377, 2.801, 12.01], [0.862, 2.8, 10.989], [1.496, 0.97, 15.351], [2.38, 0.972, 8.746], [2.378, 2.801, 9.386], [0.864, 0.97, 10.364], [0.865, 0.97, 7.739], [0.484, 0.968, 23.477], [1.928, 2.798, 23.804], [0.552, 0.968, 21.071], [2.066, 0.969, 20.045], [2.364, 2.797, 24.664], [0.549, 2.797, 17.798], [0.552, 0.968, 18.455], [2.065, 2.798, 19.429], [2.065, 2.799, 16.81]], "layer": [0, 0, 0, 0, 0, 0, 0, 0, 0, 1, 1, 1, 1, 1, 1, 1, 1, 1]}, "notes_on_the_results": {"warnings": ["The layers are polar. In r²SCAN+rVV10 their own field steps the vacuum level by 0.78 eV across one layer, and by 0.68 eV across the bilayer, in the opposite direction. Such a field shifts the levels on one side against those on the other, and so can narrow a band gap far below that of a thick crystal.", "In r²SCAN+rVV10, with no spin–orbit coupling, the bilayer has no gap. With 0.1 eV of smearing some electrons can then cross from one layer to the other. The joint's energies include that, which depends on the functional's gap. One layer has no gap, so electrons can cross from face to face of the parted layers too."]}, "run_times": ["r²SCAN+rVV10 single points, 2 runs (9 atoms): 17 to 39 s each on 16 vCPUs (AMD EPYC).", "r²SCAN+rVV10 relaxation of the lattice in the DFT code, 2 runs (18 atoms): 621 to 1,560 s each on 16 vCPUs (AMD EPYC).", "r²SCAN+rVV10 relaxation, with the dipole correction, 3 runs (9 to 18 atoms): 333 to 925 s each on 8 vCPUs (Intel Xeon).", "r²SCAN+rVV10 single points, with the dipole correction, 13 runs (18 atoms): 183 to 2,592 s each on 8 vCPUs (AMD EPYC, Intel Xeon).", "r²SCAN+rVV10, also with spin–orbit coupling, and HSE06 band edges (9 atoms): 228 s on 16 vCPUs (Intel Xeon).", "r²SCAN+rVV10, also with spin–orbit coupling, and HSE06 band edges (18 atoms): 289 s on 32 vCPUs (Intel Xeon)."]}